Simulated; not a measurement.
{"formula": "Th2Se5", "space_group": "Pbcn", "property": "relaxed structure and ground state", "method": {"name": "revPBE", "program": "dft", "in_general": "The crystal is relaxed with density functional theory in a plane-wave PAW code, using revPBE, a GGA functional, with spin. DFT starts from a learned potential's guess (PET-MAD or PET-OMat) where that lies near the starting structure, and from the starting structure too where the guess goes far. A few collinear magnetic orders are tried wherever a moment survives, and the relaxation keeps the starting symmetry unless such an order lowers it. All this is at 0 K, for perfectly ordered crystals, without zero-point energy, spin–orbit coupling, a Hubbard U or long-range dispersion forces."}, "notes": ["Thorium has no stable isotope, so this crystal is radioactive."], "structure": {"cell": {"a": 8.063, "b": 10.827, "c": 8.07}, "sites": [["Th", "8d", 0.2599, 0.1477, -0.01], ["Se", "4c", 0, 0.7501, 0.25], ["Se", "8d", 0.1123, 0.1028, 0.3617], ["Se", "8d", 0.1311, 0.3928, 0.1178]], "relaxed_in": "revPBE", "starting_structure": "a measured one from the Crystallography Open Database", "before_relaxation": {"space_group": "Pbcn", "cell": {"a": 7.922, "b": 10.715, "c": 7.938}, "sites": [["Th", "8d", 0.245, 0.147, 0.007], ["Se", "4c", 0, 0.755, 0.25], ["Se", "8d", 0.1, 0.112, 0.372], ["Se", "8d", 0.14, 0.4, 0.129]]}}, "values": {"volume_Å3_per_atom": 25.16, "density_g_per_cm3": 8.1, "formation_energy_eV_per_atom": -1.46, "band_gap_eV": 0.69, "least_direct_gap_eV": 0.73, "magnetic_order": "none"}, "measured": ["Measured at an unlisted temperature: a = 7.922 Å, b = 10.715 Å and c = 7.938 Å (Zeitschrift für Kristallographie 214, 341, 1999; COD 8103517). The relaxed volume is 4.5% larger. In the measured cell, the relaxed fractional coordinates put every atom within 0.18 Å of its measured place."], "notes_on_the_results": {"notes": ["Relaxed Th₂Se₅: space group Pbcn, 28 atoms in the primitive cell, 25.16 Å³ per atom, 8.10 g/cm³", "Neighbours: Th has 10 Se at 3.03 to 3.27 Å. Se1 has 4 Th at 3.06 Å. Se2 has 2 Se at 2.56 and 2.93 Å and 4 Th at 3.07 to 3.27 Å. Se3 has 2 Se at 2.93 and 3.00 Å and 4 Th at 3.03 to 3.16 Å.", "DFT ends in this structure both from the starting structure and from a learned potential's guess.", "Formation energy: −1.460 eV per atom, from fcc Th (space group Fm-3m) and trigonal Se (space group P3_121).", "Magnetism: no moments survive from a start with parallel spins.", "Band gap (revPBE): 0.69 eV, indirect, from a point near k = (0.44, 0.5, 0.06) to a point near k = (0.33, 0.04, 0.18). At their nearest, the two edges' k-points lie 0.29 Å⁻¹ apart. The least direct gap is 0.73 eV, at a point near k = (0.41, 0, 0.09). Here k is in the reciprocal axes of the conventional cell."]}, "run_times": {"this_calculation": ["The learned potential PET-MAD, first guess at the structure, which DFT may not use (28 atoms): 11 s on 4 vCPUs (Intel Xeon).", "revPBE single point, 2 runs (28 atoms, 3×3×3 k-mesh, spin-polarised): 27 to 31 s each on 4 vCPUs (AMD EPYC).", "revPBE relaxation, 5 runs (28 atoms): from 19 s (3×3×3 k-mesh, 5 steps) to 74 s (3×3×3 k-mesh, 7 steps) on 16 vCPUs, summing to 3.1 min.", "revPBE relaxation (28 atoms, 8 k-points, 6 steps): 23 s on 4 vCPUs (AMD EPYC).", "revPBE single point with band energies, 6 runs (28 atoms, 36 k-points): from 21 s (bands at 28 k-points) to 53 s (bands at 94 k-points) on 16 vCPUs, summing to 3.4 min.", "Together these used 1.9 vCPU-hours."]}}